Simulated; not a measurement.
{"formula": "YGeSe", "space_group": "P4/nmm", "property": "optical response and colour of a metal", "method": {"name": "r²SCAN", "program": "dft", "known_error": "In our tests on 21 metals, its reflectance near 633 nm missed the measured one by 4 percentage points in the median, but by 19 to 28 in copper, TiN and AuAl₂, and in an earlier test by 38 in VN."}, "notes": ["The spectrum is that of independent particles, without local fields or spin–orbit coupling. The free electrons' damping isn't calculated, but taken as 0.1 eV. The transitions between bands are smeared by 0.1 eV, and their lifetimes, which would smooth peaks and dips, are left out.", "The lowest plasmon is taken as the first energy at which ε₁ rises through zero with an ε₂ under 2, or under 5 if that zero is sharp. The strongest peak of energy loss can lie far higher. Over 8 eV ε₁ often grazes zero, so the plasmon can be many eV wide, and another zero could have counted. Its energy hasn't been tested against measurement."], "structure": {"origin_choice": 2, "cell": {"a": 3.855, "c": 9.114}, "sites": [["Y", "2c", 0.25, 0.25, 0.2829], ["Ge", "2a", 0.75, 0.25, 0], ["Se", "2c", 0.25, 0.25, 0.6222]], "relaxed_in": "r²SCAN", "starting_structure": "a calculated one from the Alexandria database"}, "values": {"unscreened_plasma_energy_of_free_electrons_eV": 5.33, "least_unscreened_plasma_energy_over_polarisations_eV": 0.93, "polarisation_of_plasmon_and_onset": "across c", "lowest_plasmon_eV": 17.03, "interband_onset_eV": null, "reflectance_percent": {"450 nm": 26, "550 nm": 49, "633 nm": 57, "650 nm": 58}, "permittivity_at_633_nm": {"ε1": -1.8, "ε2": 5.0}, "dip_in_reflectance": {"wavelength_nm": 440, "reflectance_percent": 25}, "interband_ε2": {"0.5 eV": 7.5, "0.75 eV": 9.5, "1 eV": 7.2, "1.25 eV": 16, "1.5 eV": 11, "2 eV": 4.6, "3 eV": 5.3, "5 eV": 6.9}, "plasmonic_quality_−ε1/ε2_at_633_nm": 0.36, "colour_CIELAB": {"L*": 75, "a*": 0, "b*": 26, "C*": 26}, "sunlight_absorbed_by_an_opaque_piece_percent": 47, "daylight_through_a_10_nm_film_percent": 50, "width_of_hyperbolic_range_eV": 0.76, "absorption_of_a_small_sphere_in_water_um2_per_um3": {"400 to 700 nm": 24, "700 to 1350 nm": 4.4}, "mean_interband_ε2_from_800_to_2500_nm": 11}, "ground_state": {"method": "r²SCAN", "program": "dft", "energy_above_hull_meV_per_atom": 109, "magnetic_order": "none"}, "notes_on_the_results": {"notes": ["A reflectance is a flat surface's at normal incidence, and the colour is that of its mirror reflection in daylight. They and ε are means over polarisations. The film is free-standing, and the sunlight is AM1.5G. The sphere is far smaller than the wavelength, and a value for a range is a mean over photon energy. The dip is the lowest clear local minimum from 390 to 750 nm, and its place is only rough.", "The crystal is so anisotropic that the film is calculated from the whole tensor of ε, and not from its mean. The film's value is the daylight that passes through flat grains which are much wider than the wavelength, averaged over all their orientations, for unpolarised light that falls face on. A single crystal 10 nm thick would pass 42 to 58%, depending on its orientation. A film whose grains are far smaller than its thickness would pass 51%, by Bruggeman's effective medium. We haven't tested either model of the grains against a measured film, and grains of a size between them can give a value outside both.", "The free electrons' plasma energy is 5.33 eV (6.5 across c and 0.9 along c). The plasmon is given for light polarised across c, where the crystal conducts best. That polarisation's ε₁ first rises through zero at 2.65 eV, but with an ε₂ of 3.4 that is too damped to count as a plasmon. With such a loss a zero counts only if its width is under a fifth of its energy, and this one's width is 0.66 eV. The lowest zero that is sharp, or has little loss, is the plasmon at 17.03 eV.", "Up to 8 eV, the mean ε₂ of the transitions between bands has local peaks of 16 at 1.3 eV, 14 at 3.8 eV and 11 at 5.8 eV. For light polarised across c, the ε₂ of the transitions between bands is already over 1 at 0.3 eV, the lowest energy that is looked at, so no onset is given. A clear window, in which it stays under 1 just above the plasmon, is looked for only where the plasmon lies under 5 eV.", "At 633 nm, by axis, ε is −8.7 + 6.3i across c and 12 + 2.5i along c. Depending on the polarisation, it reflects 71% across c and 31% along c, a contrast of 40 points.", "Between 0.5 and 5 eV, a small sphere of it in water absorbs with its most prominent peak at 2.40 eV, where its cross-section for each volume is 43 μm² per μm³ and ε is −2.7 + 3.9i for the polarisation that absorbs most. The sphere's plasmon needs ε₁ near −3.5 and a small ε₂.", "From 1.48 eV to 2.24 eV the crystal is hyperbolic: ε₁ is negative for one polarisation and positive for another, and in both larger in size than ε₂. The loss matters least at 1.84 eV, where ε is −11 + 7.5i across c and 11 + 2.0i along c. Its lower end is set by the negative ε₁, and just beyond it ε is −19 + 19i across c. Its upper end is set by the negative ε₁, and just beyond it ε is −4.5 + 4.5i across c. The next widest such range is from 0.30 to 0.72 eV."]}, "run_times": {"this_property": ["r²SCAN single point with independent-particle optics (6 atoms, 432 k-points, 91 bands, k·p interpolation between the k-points): 59 s on 4 vCPUs (AMD EPYC)."]}}